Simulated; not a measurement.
{"formula": "Sn5O6", "space_group": "P2_1/c", "property": "Seebeck coefficient against doping and temperature", "of": {"carriers": "electrons"}, "method": {"name": "Boltzmann equation at a constant relaxation time, on r²SCAN's bands with spin–orbit coupling and without rVV10", "program": "The DFT code and BoltzTraP2 26.3.1", "known_error": "In our only tests with gaps over 1 eV in r²SCAN, on three oxides and TiCoSb, whose gaps reach 2.2 eV, it fell short of all 14 measured coefficients, typically by a third. Our checks add no k-points between the lines that a note describes, so a value can occasionally be off by several times what they show, above all where many bands cross near an edge, as in a supercell."}, "notes": ["Each mass is that of one parabolic band with as many electrons and the same conductivity or Seebeck coefficient.", "The values without an axis are for grains of all orientations side by side. In so low a symmetry the axes are the conductivity's principal ones, which are found anew at each doping and temperature.", "While one sign of carrier conducts, the coefficient depends on how the relaxation time changes with energy, and not on its length. The second set of values has scattering in proportion to the density of states, which in doped crystals missed measurements by more, nearly always falling short, and sometimes had the wrong sign.", "The highest power factor is sought among the dopings of 10¹⁷ to 10²¹ per cm³ that give the coefficient the carriers' own sign, and leave the Fermi level within 0.5 eV of the gap.", "Doping only moves the Fermi level in the static crystal's bands, which is crude at 10²¹ per cm³. Phonon drag and polarons are left out, and whether the crystal can be so doped or so heated isn't calculated.", "The remaining notes are on the crystal's structure and ground state.", "The gap in r²SCAN+rVV10 is typically 20 to 30% too narrow, by our tests."], "values": {"net_doping_per_cm3": [1e+18, 1e+19, 1e+20, 1e+21], "seebeck_coefficient_microvolt_per_K": {"300 K": [-512, -316, -137, -39], "600 K": [-604, -406, -216, -72], "900 K": [-659, -461, -267, -100]}, "seebeck_coefficient_with_scattering_by_density_of_states_microvolt_per_K": {"300 K": [-463, -268, -99, -39], "600 K": [-553, -356, -169, -51], "900 K": [-607, -409, -217, -63]}, "seebeck_coefficient_by_axis_microvolt_per_K": {"best conducting": {"300 K": [-517, -321, -143, -40], "600 K": [-610, -413, -222, -70], "900 K": [-661, -463, -268, -93]}, "second": {"300 K": [-507, -311, -131, -42], "600 K": [-602, -405, -216, -85], "900 K": [-667, -469, -277, -125]}, "third": {"300 K": [-492, -295, -108, -17], "600 K": [-563, -365, -172, -60], "900 K": [-619, -421, -229, -114]}}, "conductivity_over_relaxation_time_1e18_per_ohm_m_s": {"300 K": [0.045, 0.45, 4.2, 34], "600 K": [0.04, 0.4, 3.9, 33], "900 K": [0.037, 0.37, 3.6, 32]}, "conductivity_over_relaxation_time_by_axis_1e18_per_ohm_m_s": {"best conducting": {"300 K": [0.092, 0.92, 8.9, 78], "600 K": [0.087, 0.87, 8.5, 76], "900 K": [0.082, 0.82, 8.1, 71]}, "second": {"300 K": [0.025, 0.25, 2.3, 18], "600 K": [0.022, 0.22, 2.1, 18], "900 K": [0.02, 0.2, 2.0, 19]}, "third": {"300 K": [0.018, 0.18, 1.5, 5.0], "600 K": [0.013, 0.13, 1.1, 5.0], "900 K": [0.0096, 0.095, 0.87, 5.4]}}, "undoped_seebeck_coefficient_microvolt_per_K": {"900 K": -277}, "undoped_seebeck_coefficient_with_scattering_by_density_of_states_microvolt_per_K": {"900 K": -652}, "undoped_seebeck_coefficient_by_axis_microvolt_per_K": {"best conducting": {"900 K": -924}, "second": {"900 K": 313}, "third": {"900 K": 525}}, "undoped_conductivity_over_relaxation_time_1e18_per_ohm_m_s": {"900 K": 0.00019}, "undoped_conductivity_over_relaxation_time_by_axis_1e18_per_ohm_m_s": {"best conducting": {"900 K": 0.0003}, "second": {"900 K": 0.00017}, "third": {"900 K": 0.00011}}, "undoped_carriers_of_each_sign_per_cm3": {"900 K": 3300000000000000.0}, "fermi_level_above_the_conduction_band_bottom_eV": {"300 K": [-0.09, -0.03, 0.05, 0.27], "600 K": [-0.24, -0.12, 0.02, 0.26], "900 K": [-0.41, -0.23, -0.04, 0.25]}, "conductivity_mass_in_electron_masses": {"300 K": [0.63, 0.63, 0.67, 0.84], "600 K": [0.7, 0.7, 0.72, 0.85], "900 K": [0.76, 0.76, 0.77, 0.89]}, "seebeck_mass_in_electron_masses": {"300 K": [1.2, 1.2, 1.2, 1.3], "600 K": [1.2, 1.2, 1.2, 1.2], "900 K": [1.2, 1.2, 1.2, 1.2]}, "highest_power_factor_over_relaxation_time_1e10_W_per_m_K2_s": {"300 K": 7.9, "600 K": 21, "900 K": 36}, "doping_at_that_power_factor_per_cm3": {"300 K": 9e+19, "600 K": 3e+20, "900 K": 5e+20}, "seebeck_coefficient_at_that_power_factor_microvolt_per_K": {"300 K": -147, "600 K": -133, "900 K": -148}, "gap_of_these_bands_eV": 1.77}, "structure": {"cell": {"a": 13.536, "b": 4.845, "c": 5.771, "beta": 91.93}, "sites": [["Sn", "2a", 0, 0, 0], ["Sn", "4e", 0.1954, 0.0015, 0.345], ["Sn", "4e", 0.4009, -0.0014, 0.8217], ["O", "4e", 0.0578, 0.1981, 0.2908], ["O", "4e", 0.1386, 0.6808, 0.5363], ["O", "4e", 0.4573, 0.1853, 0.1266]], "relaxed_in": "r²SCAN+rVV10", "starting_structure": "a calculated one from the Materials Project"}, "ground_state": {"method": "r²SCAN+rVV10", "program": "dft", "energy_above_hull_meV_per_atom": 38, "magnetic_order": "none"}, "notes_on_the_results": {"notes": ["The bands have a gap of 1.77 eV, against a gap of 1.78 eV without spin–orbit coupling.", "The sums count the calculated bands' states within 1.2 eV of the band edges, with BoltzTraP2's limit on the Fermi function's argument (fd._FD_XMAX) set to 60. For the second set, our script finds the mean squared velocity at each energy in bins of 0.005 meV, on up to eight randomly shifted k-meshes.", "BoltzTraP2 interpolated the bands from 1,430 k-points that symmetry leaves distinct, and misses further points near the edges by about 1 meV. The crystal's lattice planes lie up to 13.5 Å apart, so each k-point near a band edge was put on a line of 16 across the zone, at right angles to those planes. As a check, the sums were repeated with lines of half as many, and with a Fourier series that is smoother from one line to the next, each time with other random shifts. That changes the given tables of Seebeck coefficients and conductivities by 2% or less, with a coefficient's size taken as at least 86 μV/K and at most 500.", "The undoped values hang on the gap, and the coefficient above all on the assumption that electrons and holes have the same relaxation time. At 900 K they hold only for a perfect crystal, since a real one's defects can outnumber so few carriers. At 300 and 600 K so few carriers cross the gap that they aren't given."]}, "run_times": {"this_property": ["r²SCAN single point, 2 runs (22 atoms): 8 s (24 k-points) and 29 s (100 k-points) on 4 vCPUs.", "r²SCAN single point with band energies, 2 runs (22 atoms, 24 k-points): 26 s (bands at 48 k-points) and 33 s (bands at 72 k-points) on 4 vCPUs (Intel Xeon 6975P-C).", "r²SCAN single point with band energies (22 atoms, 24 k-points, bands at 15 k-points): 3 s on one H100 GPU.", "r²SCAN+SOC single point with band energies, 4 runs (22 atoms, 24 k-points): from 32 s (bands at 33 k-points) to 81 s (bands at 148 k-points) on 16 vCPUs (AMD EPYC), summing to 4.5 min.", "r²SCAN+SOC single point with band energies, 6 runs (22 atoms, 24 k-points): from 4.7 min to 8.4 min (both of those: bands at 172 k-points) on 16 vCPUs (Intel Xeon), summing to 39 min.", "BoltzTraP2, band interpolation and Boltzmann transport, 3 runs (22 atoms, 8 bands): from 10 s (722 irreducible k-points) to 36 s (1,430 irreducible k-points) on 4 vCPUs (Intel Xeon), summing to 74 s.", "Together these used 12 vCPU-hours and 3 s of an H100."]}}